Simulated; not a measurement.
{"formula": "MnSb2S4", "space_group": "Pnma", "property": "effective masses", "method": {"name": "r²SCAN without spin–orbit coupling or phonons, as the bare bands' conductivity masses, averaged over each edge's carriers at 300 K", "program": "The DFT code and BoltzTraP2 26.3.1", "known_error": "We have no test on magnets, whose masses depend strongly on the functional."}, "notes": ["A carrier's mass is the harmonic mean over directions.", "The distance to the next band is the least at one k-point, among the states within 0.1 eV of the edge.", "The masses are averaged over magnetic domains.", "Spin–orbit coupling on its heavy atoms can change the masses markedly.", "The moments are held in their order, which a real crystal may have lost at 300 K. Another order, even of nearly the same energy, can halve or double a heavy mass.", "The remaining notes are on the crystal's structure and ground state.", "A real form can lie above another if it is made at high pressure or temperature. DFT can also misrank two forms, as r²SCAN puts rutile above anatase, and hcp Co above bcc.", "A non-collinear magnetic order, of which none was calculated, may be lower.", "r²SCAN can choose the wrong magnetic order, or give one to a crystal that really has none."], "caution": "The crystal's structure or ground state is in some doubt; see the notes after the results.", "structure": {"cell": {"a": 11.601, "b": 3.811, "c": 14.648}, "sites": [["Mn", "4c", 0.1838, 0.25, 0.1644], ["Sb", "4c", 0.0412, 0.25, 0.6183], ["Sb", "4c", 0.3583, 0.25, 0.4433], ["S", "4c", 0.0744, 0.25, 0.3149], ["S", "4c", 0.1964, 0.25, 0.7284], ["S", "4c", 0.2735, 0.25, 0.007], ["S", "4c", 0.4547, 0.25, 0.5948]], "relaxed_in": "r²SCAN", "starting_structure": "a measured one from the Crystallography Open Database"}, "values": {"electron_mass_mₑ": 0.47, "electron_masses_by_direction_mₑ": {"along b": 0.22, "along a": 0.85, "along c": 1.4}, "electron_density_of_states_mass_mₑ": 0.88, "effective_density_of_conduction_states_at_300_K_per_cm3": 2.1e+19, "distance_to_the_next_conduction_band_of_its_spin_eV": 0.01, "hole_mass_mₑ": 1.7, "hole_masses_by_direction_mₑ": {"along b": 1.2, "along c": 1.8, "along a": 2.7}, "hole_density_of_states_mass_mₑ": 2.3, "effective_density_of_valence_states_at_300_K_per_cm3": 8.5e+19, "distance_to_the_next_valence_band_of_its_spin_eV": 0.02}, "ground_state": {"method": "r²SCAN", "program": "dft", "energy_above_hull_meV_per_atom": 12, "magnetic_order": "antiferromagnetic"}, "notes_on_the_results": {"notes": ["The magnetic cell is twice as large as the crystal's primitive cell. That folds the bands, so the next band can be the same one, brought from another wavevector.", "The remaining notes are on the crystal's structure and ground state.", "Another structure of this formula, one from the Materials Project in space group C2/m, lies 9 meV per atom below the crystal.", "Without a U, the gap in r²SCAN of a compound with moments on an open d shell can be several times too narrow."]}, "run_times": {"this_property": ["r²SCAN single point with band energies, 12 runs (56 atoms, 45 k-points, spin-polarised): from 57 s (bands at 2 k-points) to 6.9 min (bands at 160 k-points) on 16 vCPUs (AMD EPYC), summing to 60 min.", "BoltzTraP2, band interpolation and Boltzmann transport (56 atoms, 28 bands, 709 irreducible k-points): 19 s on 4 vCPUs (AMD EPYC).", "Together these used 16 vCPU-hours."]}}